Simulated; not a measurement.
{"material": "amorphous Si₀.₈Sn₀.₂O₁.₂₂N₀.₅₂ on GaN", "family": "amorphous insulators on GaN and silicon carbide", "design": {"channel": "GaN", "host": "Si", "guest": "Sn", "share": 0.2, "nitrogen": 0.3}, "what": "band alignment of amorphous Si₀.₈Sn₀.₂O₁.₂₂N₀.₅₂ on GaN(0001)", "method": "The line-up is the mean of 10 stacks in r²SCAN, and the insulator's edges are the median of 4 vibrating cells in dielectric-dependent PBE0. All were quenched with the learned potential PET-MAD. The channel's edges are HSE06's, with spin–orbit coupling. The code is our DFT code, but for the channel's lattice and spin–orbit shift and the permittivity, which are VASP's. The interfaces are abrupt, with no interlayer. A stack has a gap if r²SCAN gives it over 0.3 eV at its one k-point. The others are averaged in, and the barriers are unsound if they are the majority. The optical permittivity is from r²SCAN in VASP.", "check_against_measurements": {"summary": "Barriers for holes were compared with 18 photoemission values from three groups, mostly of simple oxides on GaN. A change of insulator within one group's values was 0.63 eV off, against 1.03 eV for predicting no change, but among the metal oxides alone it was hardly better than predicting no change. Barriers for electrons failed the same check (1.6 eV off, no better than no change), and oxynitrides, the interface's own dipole and the other properties are unchecked.", "properties": {"barrier for holes": {"bar": "missed, with an error in a change of 0.63 eV, where 0.5 was allowed and predicting no change gives 1.03", "least_change_taken_as_resolved": "0.65 eV"}}, "failed": {"barrier for electrons": "an error in a change of 1.63 eV, against a bar of 0.50 and 1.60 for predicting no change"}}, "known_limit": "Against 12 measured cases on GaN and SiC, ten of this method's conduction edges were within about 0.8 eV, as often high as low. MgO's was about 3 eV too low, and that of an oxide of Al and Ti 1.5 eV too high. So a change in the barrier for electrons between insulators was no better than predicting none.", "caveats": ["By our own rule, a cell is partly crystallised if its cations' strongest Bragg peak is over half a perfect crystal's. Glassy ones have 0.15 to 0.4 of it, and some lie between.", "The hybrid's gaps of these glasses can miss those of real films by about 2 eV either way. Silica's is 9.9 eV against a measured 8.9 (Afanas'ev and Stesmans, 2000), and MgO's barriers on GaN are 2.3 eV for holes and 0.1 for electrons, against a measured 1.2 and 2.8 (Supardan and colleagues, 2019)."], "against_photoemission": "This very pair wasn't compared. In the check's SiO₂ on GaN, the barrier for holes is within 0.1 eV of the median of 2 series of measurements (whose values span 1.2 eV). Nitrogen moves the valence edge, and this design may miss by another amount.", "percent_of_stacks_with_a_gap": 10.0, "channel_gap_ev": 3.154, "values": {"electron_barrier_ev": null, "hole_barrier_ev": null, "insulator_gap_ev": 5.014, "density_g_cm3": 3.096, "optical_permittivity": 3.001}, "standard_errors_of_sampling": {"electron_barrier_ev": 0.346, "hole_barrier_ev": 0.174, "insulator_gap_ev": 0.31, "density_g_cm3": 0.05, "optical_permittivity": 0.043}, "partly_crystallised_but_counted_with_the_rest": {"stacks": "0 of 10", "cells_of_the_glass": "0 of 4"}, "definitions": "The barrier for holes is the channel's valence edge less the insulator's, and that for electrons is the insulator's conduction edge less the channel's. By our own rule, the glass's valence edge passes over one filled level for every 20 anions, which in oxides usually puts it 0.2 to 0.7 eV under the highest, and with nitrogen can put it further. Its conduction edge passes over up to as many empty levels that are spread over fewer than ten atoms.", "notes_on_the_results": {"why_null": "Most of this design's stacks have no gap, so charge can cross their interfaces and pin the line-up. The mean barriers are left null, as are those of each stack with no gap."}, "run_times": ["r²SCAN and HSE06 on the channel's crystal in our DFT code (4 atoms): 11 s on 16 vCPUs (Intel Xeon).", "melt, quench and vibrations of the glass with PET-MAD, 6 runs (123 atoms): 2,297 to 3,417 s each on 4 vCPUs (AMD EPYC).", "r²SCAN relaxation of the glass in our DFT code, 4 runs (123 atoms): 362 to 623 s each on 16 vCPUs (Intel Xeon).", "levels of the glass in our DFT code, once with HSE06 and twice with dielectric-dependent PBE0, 4 runs (123 atoms): 435 to 542 s each on 16 vCPUs (Intel Xeon).", "r²SCAN relaxation of the glass in our DFT code, with no result, 2 runs: 536 to 1,487 s each on 16 vCPUs (Intel Xeon).", "melt and quench of the insulator on the channel with PET-MAD, 10 runs (299 atoms): 1,091 to 2,646 s each on 16 vCPUs (AMD EPYC, Intel Xeon).", "r²SCAN relaxation of the stack in our DFT code, 10 runs (389 atoms): 500 to 1,036 s each on 16 vCPUs (Intel Xeon)."]}